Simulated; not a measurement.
{"formula": "Hf2ZrS", "space_group": "Cmcm", "property": "orbital make-up of the electronic states", "method": {"name": "r²SCAN, with Löwdin's projections of the states", "program": "our DFT code", "known_error": "In our tests on 61 crystals, our DFT code and VASP agreed within 0.05 eV on a centre and 1 point on a share nine times in ten, but another choice of orbitals often changes a share by 10 to 60% of itself, and typically moves a centre by 0.1 eV, or by 0.3 for an early metal's d and 0.7 for a metal's p."}, "notes": ["Our DFT code projects the states on free atoms' orbitals, made orthogonal by Löwdin's method, and our own script averages over energy, so counts and shares are approximate.", "A shell's centre is the mean energy of the middle 80% of its filled states, over all its element's atoms, and its marks are the means around their 10% and 90% points. Its count includes its share of the bonds, so a formally empty shell has one too.", "Energies are from the Fermi level, and states are counted down to −17 eV. A shell may have gaps between its marks, so its centre is a mean and needn't be a level. Weight in a distant band can pull a mark far out, and the centre too.", "Densities of states are of both spins, and are converged to about 5%, except beside narrow peaks and in dips. Those at the Fermi level are averaged over about 0.1 eV, so beside a steep edge they take in its tail.", "The rest of the states lies in shells that aren't named, such as most elements' outer s, or in no orbital, as between the atoms. Most metals' empty p shells aren't projected on, so their neighbours' counts and shares take in part of that weight.", "These states are calculated without spin–orbit coupling, which would split Hf 5d."], "structure": {"cell": {"a": 3.586, "b": 10.111, "c": 8.385}, "sites": [["Hf", "8f", 0, 0.1381, 0.0457], ["Zr", "4c", 0, 0.4402, 0.25], ["S", "4c", 0, 0.7272, 0.25]], "relaxed_in": "r²SCAN", "starting_structure": "a calculated one from the Alexandria database"}, "values": {"filled_shells": {"Hf 5d": {"electrons_per_atom": 3.2, "centre_eV": -2.16, "lower_mark_eV": -7.1, "upper_mark_eV": -0.5}, "Zr 4d": {"electrons_per_atom": 3.1, "centre_eV": -1.85, "lower_mark_eV": -5.4, "upper_mark_eV": -0.5}, "S 3p": {"electrons_per_atom": 4.4, "centre_eV": -6.36, "lower_mark_eV": -7.4, "upper_mark_eV": -4.1}}, "states_at_the_fermi_level_per_eV_per_atom": 0.46, "mean_states_per_eV_per_atom_in_ranges_from_the_fermi_level": {"−1.5 to 0 eV": 0.75, "−0.3 to 0 eV": 0.42, "0 to 0.3 eV": 0.59, "0 to 1.5 eV": 0.67}, "shares_at_the_fermi_level_percent": {"Hf 5d": 56, "Zr 4d": 32, "S 3p": 2, "the rest": 10}, "states_at_the_fermi_level_per_eV_per_atom_of_its_element": {"Hf 5d": 0.52, "Zr 4d": 0.59, "S 3p": 0.034}}, "ground_state": {"method": "r²SCAN", "program": "our DFT code", "energy_above_hull_meV_per_atom": 94, "magnetic_order": "none"}, "notes_on_the_results": {"notes": ["Within 1.5 eV of the Fermi level the density of states, per eV and atom and averaged over about 0.1 eV, is highest (1.34) at the lower end of that range. Within 1.5 eV of the Fermi level it is lowest (0.42) at −0.25 eV."]}, "run_times": {"this_property": ["Our DFT code, r²SCAN single point with density of states (8 atoms, 605 k-points, 2,888-point k-mesh for the density of states): 33 s on 16 vCPUs (AMD EPYC)."]}}